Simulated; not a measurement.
{"formula": "AuSn3Se4", "space_group": "I4/mmm", "property": "optical response and colour of a metal", "method": {"name": "r²SCAN+rVV10", "program": "dft", "known_error": "In our tests on 21 metals, its reflectance near 633 nm missed the measured one by 4 percentage points in the median, but by 19 to 28 in copper, TiN and AuAl₂, and in an earlier test by 38 in VN."}, "notes": ["The spectrum is that of independent particles, without local fields or spin–orbit coupling. The free electrons' damping isn't calculated, but taken as 0.1 eV. The transitions between bands are smeared by 0.1 eV, and their lifetimes, which would smooth peaks and dips, are left out.", "A reflectance is a flat surface's at normal incidence, and the colour is that of its mirror reflection in daylight. They and ε are means over polarisations. The film is free-standing and has that mean ε, and the sunlight is AM1.5G. The sphere is far smaller than the wavelength, and a value for a range is a mean over photon energy.", "The lowest plasmon is taken as the first energy at which ε₁ rises through zero with an ε₂ under 2, or under 5 if that zero is sharp. The strongest peak of energy loss can lie far higher. Over 8 eV ε₁ often grazes zero, so the plasmon can be many eV wide, and another zero could have counted. Its energy hasn't been tested against measurement."], "values": {"unscreened_plasma_energy_of_free_electrons_eV": 3.9, "least_unscreened_plasma_energy_over_polarisations_eV": 3.78, "polarisation_of_plasmon_and_onset": "none, as they are those of the mean ε", "lowest_plasmon_eV": 15.97, "interband_onset_eV": null, "reflectance_percent": {"450 nm": 60, "550 nm": 62, "633 nm": 63, "650 nm": 62}, "permittivity_at_633_nm": {"ε1": 2.6, "ε2": 39}, "interband_ε2": {"0.5 eV": 44, "0.75 eV": 17, "1 eV": 11, "1.25 eV": 17, "1.5 eV": 25, "2 eV": 37, "3 eV": 17, "5 eV": 5.5}, "colour_CIELAB": {"L*": 83, "a*": 2, "b*": 1, "C*": 2}, "sunlight_absorbed_by_an_opaque_piece_percent": 42, "daylight_through_a_10_nm_film_percent": 14, "width_of_hyperbolic_range_eV": 0.0, "absorption_of_a_small_sphere_in_water_um2_per_um3": {"400 to 700 nm": 11, "700 to 1350 nm": 3.5}, "mean_interband_ε2_from_800_to_2500_nm": 20}, "structure": {"cell": {"a": 5.824, "c": 11.578}, "sites": [["Au", "2a", 0, 0, 0], ["Sn", "2b", 0, 0, 0.5], ["Sn", "4d", 0, 0.5, 0.25], ["Se", "4c", 0, 0.5, 0], ["Se", "4e", 0, 0, 0.2432]], "relaxed_in": "r²SCAN+rVV10", "starting_structure": "a calculated one from the Alexandria database"}, "ground_state": {"method": "r²SCAN+rVV10", "program": "dft", "energy_above_hull_meV_per_atom": 117, "magnetic_order": "none"}, "notes_on_the_results": {"notes": ["The free electrons' plasma energy is 3.90 eV (3.8 across c and 4.1 along c). The mean ε₁ first rises through zero at 0.90 eV, but with an ε₂ of 11 that is too damped to count as a plasmon. The lowest zero that is sharp, or has little loss, is the plasmon at 15.97 eV.", "Up to 8 eV, the mean ε₂ of the transitions between bands has a local peak of 39 at 1.8 eV. It is already over 1 at 0.3 eV, the lowest energy that is looked at, so no onset is given. A clear window, in which it stays under 1 just above the plasmon, is looked for only where the plasmon lies under 5 eV.", "At 633 nm, by axis, ε is 11 + 37i across c and −14 + 43i along c. Depending on the polarisation, it reflects 60% across c and 71% along c, a contrast of 11 points.", "Between 0.5 and 5 eV, a small sphere of it in water absorbs with its most prominent peak at 0.89 eV, where its cross-section for each volume is 10 μm² per μm³ and ε is −3.3 + 5.6i for the polarisation that absorbs most. By 5 eV that cross-section has risen further, to 95. The sphere's plasmon needs ε₁ near −3.5 and a small ε₂.", "From 1.83 eV to 2.25 eV, ε₁ is negative for one polarisation and positive for another. But to count as hyperbolic it has to be larger in size than ε₂ in both, and no such range is 0.05 eV wide. Within that stretch it comes nearest at 1.95 eV, where ε is 11 + 36i across c and −13 + 44i along c."]}, "run_times": {"this_property": ["r²SCAN+rVV10 single point with independent-particle optics (8 atoms, 392 k-points, 196-point k-mesh for the optics, 118 bands, k·p interpolation between the k-points): 92 s on 4 vCPUs (Intel Xeon)."]}}